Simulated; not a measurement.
{"formula": "Rh3S4", "space_group": "Fd-3m", "property": "Bader charges", "method": {"name": "r²SCAN, with Bader's analysis of the density", "program": "our DFT code", "known_error": "In our tests on over 100 crystals, our DFT code's and VASP's mean charges of an element differed by 0.01 e in the median, and by about 0.3 e at most, in perchlorates, where our DFT code's match a calculation with all the electrons."}, "notes": ["Sites are numbered by element in the order of the structure's list, and are given only where an element's atoms differ by 0.05 e or more.", "A Bader charge is not an oxidation state: in a salt it's usually smaller, and in an alloy it also counts how the atoms share the space.", "Our own script averages the atoms' charges, and gives any maximum of the density on a bond between two like atoms of a non-metal or metalloid to those atoms.", "Electrons between the atoms, as in an electride, count as an atom's unless the density has a maximum there."], "caution": "The crystal's structure or ground state is in some doubt; see the notes after the results.", "structure": {"origin_choice": 2, "cell": {"a": 9.808}, "sites": [["Rh", "8a", 0.125, 0.125, 0.125], ["Rh", "16d", 0.5, 0.5, 0.5], ["S", "32e", 0.2583, 0.2583, 0.2583]], "relaxed_in": "r²SCAN", "starting_structure": "a guess, made by putting other elements into another crystal's structure, and relaxing or resizing it with learned potentials"}, "values": {"mean_charges_e": {"Rh": 0.52, "S": -0.39}, "charges_of_unlike_sites_e": {"Rh1": 0.4, "Rh2": 0.57}, "mean_basin_volumes_Å3": {"Rh": 15.4, "S": 17.9}}, "ground_state": {"method": "r²SCAN", "program": "our DFT code", "energy_above_hull_meV_per_atom": 72, "magnetic_order": "antiferromagnetic", "kind_of_order_is_decided_in_this_method": false}, "notes_on_the_results": {"notes": ["The remaining notes are on the crystal's structure and ground state.", "The crystal lies 72 meV per atom above another structure of this formula, one from the Materials Project in space group C2/m.", "The magnetic order is undecided, since the lowest states are too close to rank with confidence. Only some starts reach its moments, and DFT often gives such a metal moments that the real one lacks, so this one's may not be real.", "Relaxing the crystal in its magnetic order failed or led to another order, so its structure is not its own minimum."]}, "run_times": {"this_property": ["Our DFT code, r²SCAN single point with Bader charges (14 atoms, 7×7×7 k-mesh, spin-polarised): 71 s on 4 vCPUs (AMD EPYC)."]}}